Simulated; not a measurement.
{"formula": "NaAsS2", "space_group": "P2_1/c", "property": "relaxed structure and ground state", "method": {"name": "HSEsol", "program": "dft", "in_general": "The crystal is relaxed with density functional theory in a plane-wave PAW code, using HSEsol, a hybrid of PBEsol with a quarter of exact exchange at short range, with spin. DFT starts from a learned potential's guess (PET-MAD or PET-OMat) where that lies near the starting structure, and from the starting structure too where the guess goes far. A few collinear magnetic orders are tried wherever a moment survives, and the relaxation keeps the starting symmetry unless such an order lowers it. All this is at 0 K, for perfectly ordered crystals, without zero-point energy, spin–orbit coupling, a Hubbard U or long-range dispersion forces. Here r²SCAN relaxes each crystal first and searches its magnetic orders. HSEsol then relaxes it again on a coarser k-mesh, and its energy is corrected to the usual mesh by the change that r²SCAN shows between the two. In HSE06, where we tested it, that leaves an error of about 2 meV per atom in an insulator, and up to 20 in a metal. Where both functionals give a crystal no moments and a gap of over 0.15 eV, and r²SCAN shows that the coarser mesh displaces its structure, that is corrected in the same way.", "caveats": ["HSEsol keeps HSE06's screening length, which HSE06's authors chose partly by its agreement with 13 solids' measured band gaps, and this crystal may have been among them."]}, "values": {"volume_Å3_per_atom": 22.74, "density_g_per_cm3": 2.96, "formation_energy_eV_per_atom": -0.666, "band_gap_eV": 2.06, "least_direct_gap_eV": 2.09, "magnetic_order": "none"}, "structure": {"cell": {"a": 5.836, "b": 11.328, "c": 5.508, "beta": 91.99}, "sites": [["Na", "4e", 0.003, 0.1244, 0.2654], ["As", "4e", 0.4533, 0.1436, 0.7665], ["S", "4e", 0.0837, 0.1254, 0.7694], ["S", "4e", 0.4854, 0.66, 0.1462]], "relaxed_in": "HSEsol", "starting_structure": "a measured one from the Crystallography Open Database", "before_relaxation": {"space_group": "P2_1/c", "cell": {"a": 5.859, "b": 11.291, "c": 5.569, "beta": 92.95}, "sites": [["Na", "4e", 0.0095, 0.1246, 0.2687], ["As", "4e", 0.4606, 0.1416, 0.7779], ["S", "4e", 0.0922, 0.1242, 0.7753], ["S", "4e", 0.4768, 0.6607, 0.1303]]}}, "measured": ["Measured at an unlisted temperature: a = 5.859 Å, b = 11.291 Å, c = 5.569 Å and β = 92.95° (Palazzi and Jaulmes, Acta Crystallographica B 33, 908, 1977; COD 2107325). The relaxed volume is 1.1% smaller. In the measured cell, the relaxed fractional coordinates put every atom within 0.10 Å of its measured place."], "notes_on_the_results": {"notes": ["Relaxed NaAsS₂: space group P2_1/c, 16 atoms in the primitive cell, 22.74 Å³ per atom, 2.96 g/cm³", "Neighbours: Na has 6 S at 2.79 to 3.04 Å [NaS₆ octahedron, angles 73 to 111°]. As has 3 S (1 at 2.17, 1 at 2.30 and 1 at 2.32 Å) [AsS₃ trigonal pyramid]. S1 has 1 As at 2.17 Å and 4 Na at 2.79 to 2.88 Å. S2 has 2 As at 2.30 and 2.32 Å (105° apart) and 2 Na at 2.94 and 3.04 Å. The shortest Na–Na distance is 3.82 Å.", "DFT ends in this structure both from the starting structure and from a learned potential's guess. Those two relaxations were in r²SCAN, from whose result HSEsol went on.", "Formation energy: −0.666 eV per atom, from bcc Na (space group Im-3m), black As (space group Cmce; HSEsol puts this form 19 meV per atom lower than grey As) and orthorhombic S₈ (space group Fddd).", "Magnetism: no moments.", "r²SCAN had relaxed the crystal to 23.65 Å³ per atom.", "Band gap (HSEsol): 2.06 eV, indirect, from a point near k = (0.28, 0, −0.25) to the zone-boundary point k = (0.5, 0, 0). The least direct gap is 2.09 eV, at the zone-boundary point k = (0.5, 0, 0). On this structure r²SCAN's gap is 1.62 eV, and its least direct gap is 1.69 eV. Here k is in the reciprocal axes of the conventional cell."]}, "run_times": {"this_calculation": ["r²SCAN single point, 3 runs (16 atoms): from 9 s (16 k-points) to 28 s (24 k-points, spin-polarised) on 4 vCPUs (Intel Xeon), summing to 63 s.", "r²SCAN single point, 2 runs (16 atoms): 7 s (112 k-points) and 10 s (100 k-points) on 16 vCPUs (Intel Xeon).", "r²SCAN relaxation (16 atoms, 24 k-points, 8 steps): 12 s on 16 vCPUs (Intel Xeon).", "r²SCAN relaxation (16 atoms, 16 k-points, 6 steps): 23 s on 4 vCPUs (Intel Xeon).", "HSEsol relaxation (16 atoms, 16 k-points, 8 steps): 8.1 min on 16 vCPUs (Intel Xeon).", "r²SCAN single point with band energies (16 atoms, 24 k-points, bands at 77 k-points): 23 s on 16 vCPUs (Intel Xeon).", "r²SCAN single point with band energies (16 atoms, 24 k-points, bands at 24 k-points): 15 s on 4 vCPUs (Intel Xeon).", "HSEsol single point with band energies (16 atoms, 24 k-points, bands at 2 k-points): 2.0 min on 16 vCPUs (Intel Xeon).", "Together these used 3.0 vCPU-hours."]}}